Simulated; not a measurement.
{"formula": "SrGa12O19", "space_group": "P6_3/mmc", "property": "effective masses", "method": {"name": "r²SCAN without spin–orbit coupling or phonons, as the bare bands' conductivity masses, averaged over each edge's carriers at 300 K", "program": "The DFT code and BoltzTraP2 26.3.1", "known_error": "In our tests against HSE06 with spin–orbit coupling, r²SCAN's mean masses were 8% off for the electrons of 12 semiconductors and 13% off for the holes of nine, which were mostly too light."}, "notes": ["A carrier's mass is the harmonic mean over directions.", "The distance to the next band is the least at one k-point, among the states within 0.1 eV of the edge.", "Values are capped at 50 mₑ. A heavier mass is only rough, and the interpolation's noise can make it far too light.", "The remaining notes are on the crystal's structure and ground state.", "The gap in r²SCAN is typically 20 to 30% too narrow, by our tests."], "structure": {"cell": {"a": 5.799, "c": 22.78}, "sites": [["Sr", "2c", "1/3", "2/3", 0.25], ["Ga", "2a", 0, 0, 0], ["Ga", "2b", 0, 0, 0.25], ["Ga", "4f", "1/3", "2/3", 0.5273], ["Ga", "4f", "1/3", "2/3", 0.69], ["Ga", "12k", 0.1681, 0.3362, 0.1095], ["O", "4e", 0, 0, 0.1501], ["O", "4f", "1/3", "2/3", 0.0553], ["O", "6h", 0.8177, 0.6354, 0.25], ["O", "12k", 0.1554, 0.3108, 0.5526], ["O", "12k", 0.4955, 0.991, 0.1502]], "relaxed_in": "r²SCAN", "starting_structure": "a calculated one from the Materials Cloud three-dimensional crystals database, as copied in the data set Massive Atomic Diversity"}, "values": {"electron_mass_mₑ": 0.29, "electron_masses_by_direction_mₑ": {"in the ab plane": 0.28, "along c": 0.31}, "electron_density_of_states_mass_mₑ": 0.28, "effective_density_of_conduction_states_at_300_K_per_cm3": 3.8e+18, "conduction_bottom_at": "Γ", "distance_to_the_next_conduction_band_eV": 0.29, "hole_mass_mₑ": 2.9, "hole_masses_by_direction_mₑ": {"in the ab plane": 2.0, "along c": "over 50"}, "hole_density_of_states_mass_mₑ": 3.2, "effective_density_of_valence_states_at_300_K_per_cm3": 1.4e+20, "valence_top_at": "Γ", "distance_to_the_next_valence_band_eV": 0.0}, "ground_state": {"method": "r²SCAN", "program": "dft", "energy_above_hull_meV_per_atom": 0, "magnetic_order": "none"}, "notes_on_the_results": {"notes": ["Holes, whose edge lies at Γ: 1.96 mₑ in the ab plane and 270 along c, with a harmonic mean of 2.92. Their density-of-states mass, with all bands and valleys, is 3.18 mₑ. At the edge's own wavevector, the next band lies 0.01 eV lower. Among the states within 0.1 eV of the edge, that vertical distance falls to zero."]}, "run_times": {"this_property": ["r²SCAN single point with band energies, 6 runs (64 atoms, 16 k-points): from 35 s (bands at 20 k-points) to 9.6 min (bands at 320 k-points) on 16 vCPUs, summing to 23 min.", "BoltzTraP2, band interpolation and Boltzmann transport (64 atoms, 12 bands, 99 irreducible k-points): 10 s on 4 vCPUs (AMD EPYC).", "Together these used 6.0 vCPU-hours."]}}